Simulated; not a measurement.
{"what": "The passage of one S atom through monolayer h-BN with a four-atom hole (one N and its three neighbours) whose 6 rim atoms are replaced by O.", "series": ["Non-metal atoms through monolayer h-BN with a four-atom hole (one N and its three neighbours) whose 6 rim atoms are replaced by O (the atom changes)", "S atoms through openings in monolayer h-BN (the opening changes)"], "method": "Plane-wave PAW DFT in VASP 6.6.1, with Gaussian smearing of 0.01 eV, and a correction of the energy for the cell's dipole. Structures, and every value that names no other method, are from r²SCAN+rVV10 on Γ alone, at its own lattice constant. Structures, paths and vibrations are on quicker settings (450 eV, coarser grids and softer datasets), and the values under energies are single points at 500 eV. At each minimum and top the next lower total moment was tried too. So was the next higher, if the free guest and the empty sheet have that much, if moments were opposed, or if the gap for turning a spin was under 1.2 eV. Where a low-lying state had two or more unpaired electrons on separate atoms, one start with those opposed was tried as well. The values of HSE06+D3(BJ), rev-vdW-DF2, RPBE+D3(0) are single points at those structures, from r²SCAN+rVV10's lowest spin state and any of another total within 0.4 eV, and not their own minima or saddles. D3 is added by the library dftd3, with no three-body term. The periodic cell is neutral, with one guest, and the sheet free-standing, with no substrate or field. Spin is collinear, with no spin–orbit coupling. Energies are static, with no zero-point or thermal terms, except where they say so.", "search": "The learned potential PET-MAD-S 1.6 proposed the structures: it dropped the atom on up to ten spots of each face (or of one, where they're alike) and put it at 16 random places in the sheet, all within 3.1 Å of the defect's middle, and relaxed 3 ways through, of which 2 had their minima relaxed in DFT. The minima and tops given here were then relaxed in r²SCAN+rVV10, with every atom free and the cell fixed, by our own optimiser. A hop's images were roughly relaxed across it, each with a spring to its proposed place, and its saddle was then converged with no spring. A saddle's order was tested only in the guest's own vibrations. The atom was also dropped into the widest channel in r²SCAN+rVV10 itself, and straight over the potential's best landing if that lay within the sheet and no other drop had reached it. The potential disfavours an unbonded atom, so DFT also followed the way straight through the widest channel. The path is the lowest over all those hops, which may be joined through copies by symmetry. Hops that looked far lower than the highest weren't climbed. No path was tried on which the atom stays behind in place of one of the sheet's, or carries one away, so a lower route may exist.", "lab_check": "This kind missed its only measured barrier: r²SCAN+rVV10 gives 4.2 eV for H through flat graphene, four times the 1.0 eV that one lab infers for it (Sun et al., arXiv:1912.09220), perhaps of another process. H's binding to graphene is within 3% of a value inferred from its lifetime on graphite, and Si's bond in graphene's vacancy within 4% of its imaged length. Six of seven observed sites or moments are right. The exception is H on h-BN, which is seen on B in a thin film, and here rests unbonded. Nothing is checked for the chalcogenides, or for a barrier at a defect.", "known_errors": "The search can miss a lower path or minimum. Two random cases that were searched again, harder and from another seed, gave the same within 1 meV, which is too few to say how often. The cell's size is still untested for atoms. The other functionals are at the main one's lattice constant, so part of their spread is strain. In graphene and h-BN, RPBE gains about 0.8 eV for each Å by which the sheet's bonds lengthen in all, which can be most of a low barrier, and rev-vdW-DF2 a third of that. ", "definitions": "A minimum counts if the guest has pulled none of the sheet's atoms from its place and lies within 3.9 Å of the defect's axis, or else only where no other was found. A landing is the lowest such one that an atom dropped from that side relaxed into, which can lie within the sheet, or any lower one on the paths at over 0.5 Å from the middle on that side, if the way from there has the same top. A barrier is the path's top over that landing, so it leaves out the energy to get away again afterwards. The binding energy is the free atom's and the empty sheet's, less that of the deepest minimum that counts, which needn't lie on the path. A height is over the sheet's middle plane, as that lies about the atom. ", "doubts": ["Some of these results are doubtful; see the notes after them."], "empty_sheet": {"cell": "B33O6N29", "lattice_constant_A": 2.498, "faces_are_alike": true, "widest_straight_channel_radius_to_the_nuclei_A": 2.55, "buckling_A": 0.01, "cell_moment_muB": 0, "gap_between_the_cells_levels_at_Γ_eV": {"r²SCAN+rVV10": 5.37, "HSE06+D3(BJ)": 5.85}, "about": "It was relaxed from the lowest form that an earlier search, in our DFT code, had found from starts near the plain cut. One whose atoms have hopped to other sites could be lower.", "largest_move_as_the_opening_relaxed_A": 0.1}, "free_atom_moment_muB": {"r²SCAN+rVV10": 2.0, "HSE06+D3(BJ)": 2.0, "rev-vdW-DF2": 2.0, "RPBE+D3(0)": 2.0}, "outcome": "In r²SCAN+rVV10 the top lies 0.6 eV over the free atom, so a landed atom leaves the sheet more easily than it passes, unless leaving has as high a barrier, which wasn't calculated.", "energies": {"barrier_from_above_eV": {"r²SCAN+rVV10": 0.89, "HSE06+D3(BJ)": 0.98, "rev-vdW-DF2": 0.91, "RPBE+D3(0)": 1.3}, "binding_energy_eV": {"r²SCAN+rVV10": 0.24, "HSE06+D3(BJ)": 0.21, "rev-vdW-DF2": 0.24, "RPBE+D3(0)": 0.2}, "top_over_the_free_atom_eV": {"r²SCAN+rVV10": 0.65, "HSE06+D3(BJ)": 0.78, "rev-vdW-DF2": 0.67, "RPBE+D3(0)": 1.11}, "deepest_minimum_over_an_adatom_on_the_perfect_sheet_eV": {"r²SCAN+rVV10": 0.5, "HSE06+D3(BJ)": 0.57, "rev-vdW-DF2": 0.73, "RPBE+D3(0)": 0.53}, "top_over_an_adatom_on_the_perfect_sheet_eV": {"r²SCAN+rVV10": 1.39, "HSE06+D3(BJ)": 1.56, "rev-vdW-DF2": 1.64, "RPBE+D3(0)": 1.83}}, "agreement": {"barrier_from_above": "The 4 functionals span 0.41 eV (46% of r²SCAN+rVV10's value), and agree on the sign.", "binding_energy": "The 4 functionals span 0.040 eV (17% of r²SCAN+rVV10's value), and agree on the sign.", "top_over_the_free_atom": "The 4 functionals span 0.46 eV (71% of r²SCAN+rVV10's value), and agree on the sign.", "note": "At the top the sheet's bonds are 0.17 Å shorter in all than at the landing. By a fit across our cases, that alone raises RPBE+D3(0)'s value by about 0.1 eV, as the sheet isn't at its own lattice constant, so the spread here isn't that of the fully relaxed methods."}, "the_guest's_vibrations_per_cm": {"about": "Harmonic, and negative where imaginary. The sheet is held still, so the top's lowest, which is taken as the one along the path, can be real. Those under about 100, or 200 for H, are within the noise.", "at_the_landing_from_above": [31, 52, 66], "at_the_top": [-113, 233, 238]}, "what_zero_point_energy_would_add_to_the_barrier_eV": 0.02, "rates": {"about": "Passages a second of an atom at the upper landing, by harmonic transition-state theory with no tunnelling: the prefactor times exp(−barrier/kT). The prefactor has only the guest's own vibrations and zero-point energy, with the sheet held still and soft or imaginary modes taken as at least 50 cm⁻¹, so it's rough, by a factor of ten or more. It leaves out getting away on the far side, and the atom's leaving, pairing or etching the sheet by easier ways.", "at_25_C": {"log10_of_the_prefactor_per_s": 10.9, "log10_of_the_rate_per_s": {"r²SCAN+rVV10": -4.1, "HSE06+D3(BJ)": -5.6, "rev-vdW-DF2": -4.5, "RPBE+D3(0)": -11.0}, "spread_in_decades": 6.9}, "at_400_C": {"log10_of_the_prefactor_per_s": 11.0, "log10_of_the_rate_per_s": {"r²SCAN+rVV10": 4.3, "HSE06+D3(BJ)": 3.6, "rev-vdW-DF2": 4.2, "RPBE+D3(0)": 1.2}, "spread_in_decades": 3.1}}, "landing_from_above": {"height_A": 2.25, "nearest_neighbours_A": {"O": [3.26, 3.31, 3.35, 3.43], "B": [3.5]}, "moment_in_the_guest's_paw_sphere_muB": 1.13, "guest_bader_charge_e": 0.0, "largest_move_of_a_sheet_atom_A": 0.13, "cell_moment_muB": {"r²SCAN+rVV10": 2.0, "HSE06+D3(BJ)": 2.0, "rev-vdW-DF2": 2.0, "RPBE+D3(0)": 2.0}, "gap_between_the_cells_levels_at_Γ_eV": {"r²SCAN+rVV10": 1.27, "HSE06+D3(BJ)": 2.28}}, "top_of_the_path": {"height_A": 0.01, "nearest_neighbours_A": {"O": [2.61, 2.61, 2.61, 2.62, 2.63, 2.63], "B": [2.96, 2.96, 2.97]}, "moment_in_the_guest's_paw_sphere_muB": 1.15, "guest_bader_charge_e": -0.07, "largest_move_of_a_sheet_atom_A": 0.39, "cell_moment_muB": {"r²SCAN+rVV10": 2.0, "HSE06+D3(BJ)": 2.0, "rev-vdW-DF2": 2.0, "RPBE+D3(0)": 2.0}, "gap_between_the_cells_levels_at_Γ_eV": {"r²SCAN+rVV10": 2.26, "HSE06+D3(BJ)": 3.22}, "energy_of_deforming_the_sheet_alone_eV": 0.16}, "held_in_the_widest_channel": {"about": "In r²SCAN+rVV10 on the quicker settings, with the atom held at the height at which that is narrowest, and all else roughly relaxed on a spring. It needn't be a minimum or a saddle.", "over_the_free_atom_eV": 0.65}, "path": {"about": "From above to below, in r²SCAN+rVV10 on the quicker settings. Energies count from the landing from above, and the images' include the smearing's entropy. Images are only roughly relaxed, on springs, and can lie a few per cent over a saddle. Of two humps in a hop that mirror each other only one was climbed.", "steps": [{"minimum_eV": 0.0, "height_A": 2.25, "nearest_neighbours_A": {"O": [3.26, 3.31, 3.35, 3.43], "B": [3.5]}}, {"hop": "climbed", "top_eV": 0.88, "images_height_A": [2.25, 1.82, 1.3, 0.78, 0.01, -0.78, -1.3, -1.82, -2.25], "images_eV": [0.0, 0.08, 0.32, 0.57, 0.88, 0.57, 0.32, 0.08, 0.0], "images_cell_moment_muB": [2.0, 2.0, 2.0, 2.0, 2.0, 2.0, 2.0, 2.0, 2.0]}, {"minimum_eV": 0.0, "height_A": -2.25, "nearest_neighbours_A": {"O": [3.26, 3.31, 3.35, 3.43], "B": [3.5]}}], "crosses_this_far_from_the_axis_A": 0.0, "higher_paths_tops_eV": [2.26]}, "structures": {"about": "Cartesian positions in Å, from r²SCAN+rVV10, of the guest and then of 24 of the sheet's atoms about its way.", "cell": [[14.99, 0.0, 0.0], [-7.495, 12.982, 0.0], [0.0, 0.0, 14.0]], "empty": ["B -2.44 2.88 0.00", "O -1.20 2.25 0.00", "N -2.49 4.33 0.00", "B 1.27 -3.55 0.00", "O 1.35 -2.17 0.00", "O 2.55 -0.08 0.00", "B 0.00 2.92 0.00", "O 1.20 2.25 0.00", "N 0.00 4.36 0.00", "B 2.53 -1.46 0.00", "N 3.77 -2.18 0.00", "B 3.71 0.67 0.00", "B 2.44 2.88 0.00", "N 3.69 2.13 0.00", "N -4.99 -0.01 0.00", "N -2.50 -4.32 0.00", "N -3.77 -2.18 0.00", "B -3.71 0.67 0.00", "O -2.55 -0.08 0.00", "N -3.69 2.13 0.00", "B -1.27 -3.55 0.00", "N 0.00 -4.26 0.00", "B -2.53 -1.46 0.00", "O -1.35 -2.17 0.00"], "landing_from_above": ["S -0.22 -0.21 2.21", "B -2.44 2.88 0.01", "O -1.20 2.25 0.04", "N -2.49 4.32 0.02", "B 1.27 -3.55 -0.03", "O 1.35 -2.17 -0.03", "O 2.55 -0.08 -0.05", "B 0.00 2.92 0.03", "O 1.20 2.25 0.01", "N 0.00 4.36 0.04", "B 2.53 -1.46 -0.01", "N 3.77 -2.18 0.03", "B 3.71 0.67 -0.01", "B 2.44 2.88 0.00", "N 3.69 2.13 -0.01", "N -4.99 -0.01 -0.02", "N -2.50 -4.32 -0.03", "N -3.77 -2.18 -0.02", "B -3.71 0.67 -0.06", "O -2.56 -0.09 -0.14", "N -3.68 2.13 -0.03", "B -1.28 -3.55 -0.07", "N 0.00 -4.25 -0.05", "B -2.53 -1.46 -0.09", "O -1.35 -2.17 -0.14"], "top_of_the_path": ["S -0.02 0.01 0.02", "B -2.45 2.89 0.09", "O -1.22 2.31 0.29", "N -2.50 4.34 0.03", "B 1.28 -3.57 -0.08", "O 1.38 -2.20 0.01", "O 2.59 -0.11 0.16", "B 0.00 2.96 0.27", "O 1.21 2.31 0.39", "N 0.00 4.38 0.13", "B 2.56 -1.48 0.06", "N 3.79 -2.19 0.00", "B 3.73 0.67 0.15", "B 2.45 2.90 0.24", "N 3.69 2.13 0.19", "N -5.00 -0.01 -0.06", "N -2.51 -4.33 -0.12", "N -3.79 -2.19 -0.14", "B -3.73 0.67 -0.13", "O -2.60 -0.10 -0.33", "N -3.69 2.13 -0.02", "B -1.28 -3.57 -0.21", "N 0.00 -4.26 -0.14", "B -2.56 -1.48 -0.29", "O -1.39 -2.20 -0.38"]}, "notes_on_the_results": {"doubts": ["Another proposed path gave no reliable top, and could be lower."]}, "run_times": ["r²SCAN+rVV10 relaxations of the perfect sheet's unit in VASP, at eight lattice constants (2 atoms): 412 s on 8 vCPUs (AMD EPYC).", "r²SCAN+rVV10 relaxation in VASP, with any trials of other spin states, 8 runs (68 to 69 atoms): 237 to 9,279 s each on 16 vCPUs (AMD EPYC, Intel Xeon).", "a search for resting places and paths, by the learned potential PET-MAD-S 1.6 (69 atoms): 262 s on 8 vCPUs (Intel Xeon).", "r²SCAN+rVV10 relaxation of one image across its path, in VASP, 93 runs (69 atoms): 295 to 3,359 s each on 16 vCPUs (AMD EPYC, Intel Xeon).", "r²SCAN+rVV10 search for the lowest crossing of two spin states, in VASP, 9 runs (69 atoms): 6,092 to 15,522 s each on 16 vCPUs (AMD EPYC, Intel Xeon).", "r²SCAN+rVV10 search for a saddle in VASP, which didn't settle, 5 runs (69 atoms): 1,018 to 1,838 s each on 16 vCPUs (AMD EPYC, Intel Xeon).", "r²SCAN+rVV10 search for a saddle in VASP, with the guest's vibrations and any trials of other spin states there, 6 runs (69 atoms): 2,526 to 9,760 s each on 16 vCPUs (AMD EPYC, Intel Xeon).", "single points in VASP, with any trials of other spin states, by r²SCAN+rVV10, rev-vdW-DF2, RPBE+D3(0), 3 runs (68 to 69 atoms): 576 to 2,700 s each on 16 vCPUs (AMD EPYC, Intel Xeon).", "single points in VASP, with any trials of other spin states, by r²SCAN+rVV10, HSE06+D3(BJ), 3 runs (68 to 69 atoms): 384 to 1,279 s each on 32 vCPUs (AMD EPYC, Intel Xeon).", "single points in VASP, with any trials of other spin states, by r²SCAN+rVV10 (68 atoms): 231 s on 16 vCPUs (AMD EPYC).", "the guest's vibrations by finite differences, in r²SCAN+rVV10, in VASP (69 atoms): 1,262 s on 16 vCPUs (Intel Xeon).", "single points in VASP, with any trials of other spin states, by r²SCAN+rVV10, rev-vdW-DF2, RPBE+D3(0) (1 atoms): 563 s on 8 vCPUs (AMD EPYC).", "single points in VASP, with any trials of other spin states, by r²SCAN+rVV10, HSE06+D3(BJ) (1 atoms): 256 s on 8 vCPUs (AMD EPYC).", "single points in VASP, with any trials of other spin states, by r²SCAN+rVV10 (1 atoms): 139 s on 8 vCPUs (AMD EPYC)."]}